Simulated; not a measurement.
{"formula": "Hf2ON2", "space_group": "P1", "property": "spin–orbit splittings at the band edges", "method": {"name": "r²SCAN with spin–orbit coupling", "program": "dft", "known_error": "In our tests on 11 semiconductors with no atom heavier than tellurium, r²SCAN's split-off energies were typically 5% under the measured ones (in Carrier and Wei, arXiv:cond-mat/0403409), while its gaps are usually too narrow, and its spin splittings have had only one test against measurement (Sakano et al., arXiv:1205.3005)."}, "notes": ["The bands, and so the gap, were made self-consistent with spin–orbit coupling, with no atom moved.", "Coordinates of k are in the reciprocal axes of the conventional cell.", "The remaining notes are on the crystal's structure and ground state.", "The gap in r²SCAN is typically 20 to 30% too narrow, by our tests."], "structure": {"cell": {"a": 8.692, "b": 8.702, "c": 8.705, "alpha": 109.54, "beta": 109.41, "gamma": 109.31}, "sites": [["Hf", "1a", 0, 0, 0], ["Hf", "1a", 0.0002, 0.4879, 0.497], ["Hf", "1a", 0.032, 0.7676, 0.3163], ["Hf", "1a", 0.2169, 0.7326, 0.03], ["Hf", "1a", 0.2413, 0.5242, 0.2772], ["Hf", "1a", 0.2448, 0.0278, 0.7818], ["Hf", "1a", 0.2865, 0.3187, 0.5285], ["Hf", "1a", 0.4685, 0.2746, 0.2464], ["Hf", "1a", 0.5013, 0.0604, 0.5618], ["Hf", "1a", 0.5041, 0.552, 0.059], ["Hf", "1a", 0.5346, 0.7651, 0.8109], ["Hf", "1a", 0.7181, 0.2423, 0.0348], ["Hf", "1a", 0.7454, 0.5043, 0.7716], ["Hf", "1a", 0.7649, 0.0345, 0.2818], ["Hf", "1a", 0.7951, 0.8094, 0.5278], ["Hf", "1a", 0.9764, 0.2831, 0.7531], ["O", "1a", 0.2468, 0.0622, 0.5514], ["O", "1a", 0.2661, 0.9864, 0.016], ["O", "1a", 0.4724, 0.976, 0.7654], ["O", "1a", 0.4737, 0.8029, 0.0368], ["O", "1a", 0.5311, 0.5584, 0.3357], ["O", "1a", 0.702, 0.0085, 0.5033], ["O", "1a", 0.7346, 0.7462, 0.7268], ["O", "1a", 0.9818, 0.7715, 0.0522], ["N", "1a", 0.0165, 0.7563, 0.5538], ["N", "1a", 0.0204, 0.0654, 0.7915], ["N", "1a", 0.0254, 0.2447, 0.5177], ["N", "1a", 0.207, 0.2504, 0.2416], ["N", "1a", 0.226, 0.4827, 0.0092], ["N", "1a", 0.2884, 0.5734, 0.5521], ["N", "1a", 0.2961, 0.8005, 0.3135], ["N", "1a", 0.4857, 0.2937, 0.0072], ["N", "1a", 0.5178, 0.5204, 0.8175], ["N", "1a", 0.5227, 0.2813, 0.5074], ["N", "1a", 0.7169, 0.2603, 0.2937], ["N", "1a", 0.7607, 0.2909, 0.8215], ["N", "1a", 0.7819, 0.7835, 0.2664], ["N", "1a", 0.7899, 0.0287, 0.0453], ["N", "1a", 0.9761, 0.4908, 0.2299], ["N", "1a", 0.9912, 0.5409, 0.7499]], "relaxed_in": "r²SCAN", "starting_structure": "a calculated one from the Materials Project"}, "values": {"r²SCAN_gap_without_the_coupling_eV": 2.42, "r²SCAN_gap_with_the_coupling_eV": 2.4, "valence_top_at": "near k = (0.26, 0.27, −0.28)", "conduction_bottom_at": "Γ", "valence_spin_splitting_meV": 29, "conduction_spin_splitting_meV": 0, "conduction_spin_splitting_coefficient_α_eV_Å": 0.06}, "ground_state": {"method": "r²SCAN", "program": "dft", "energy_above_hull_meV_per_atom": 2, "magnetic_order": "none"}, "notes_on_the_results": {"notes": ["Without the coupling, neither edge is a threefold level that lies clear of the other bands, so no split-off energy is given.", "Spins at the valence edge: the band's two branches lie 29 meV apart, with their spins roughly along [2 2 1]. The edge is a valley away from the k-points at which time reversal makes them meet, so it has no linear coefficient. Of such points the band comes nearest to the edge at the zone-boundary point k = (0.5, 0.5, −0.5), 63 meV lower, near which its branches part by 2αk, with α of 0.20 eV Å roughly along [3 2 −1], 0.16 roughly along [3 1 3], and next to nothing at right angles to both.", "Spins at the conduction edge: the band's two branches lie within 1 meV of each other. Near Γ they part by 2αk, with a linear coefficient α of 0.06 eV Å roughly along [1 −1 −3], under 0.05 roughly along [3 −1 2], and next to nothing at right angles to both. The spins mix Rashba's pattern with a radial one. Their component along any one axis makes up at most 79% of their squared length, with each direction of k weighted by its splitting squared. Rashba's pattern makes up 35% of the spins' squared length, with the same weights."]}, "run_times": {"this_property": ["r²SCAN+SOC single point with band energies (40 atoms, 3×3×3 k-mesh, with a search for the band edges over many further k-points): 15 min on 16 vCPUs (Intel Xeon)."]}}